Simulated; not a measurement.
{"formula": "Ti4W2C3S3", "space_group": "C2/c", "property": "Bader charges", "method": {"name": "r²SCAN, with Bader's analysis of the density", "program": "our DFT code", "known_error": "In our tests on over 100 crystals, our DFT code's and VASP's mean charges of an element differed by 0.01 e in the median, and by about 0.3 e at most, in perchlorates, where our DFT code's match a calculation with all the electrons."}, "notes": ["A Bader charge is not an oxidation state: in a salt it's usually smaller, and in an alloy it also counts how the atoms share the space.", "Our own script averages the atoms' charges, and gives any maximum of the density on a bond between two like atoms of a non-metal or metalloid to those atoms.", "Electrons between the atoms, as in an electride, count as an atom's unless the density has a maximum there.", "The values leave out spin–orbit coupling."], "values": {"mean_charges_e": {"Ti": 1.62, "W": 1.38, "C": -1.86, "S": -1.23}, "mean_basin_volumes_Å3": {"Ti": 8.6, "W": 12.7, "C": 11.8, "S": 18.6}}, "structure": {"cell": {"a": 9.712, "b": 5.615, "c": 11.562, "beta": 106.17}, "sites": [["Ti", "8f", 0.1157, 0.0838, 0.098], ["Ti", "8f", 0.2176, 0.083, 0.402], ["W", "8f", 0.0551, 0.4161, 0.9126], ["C", "4c", 0.25, 0.25, 0], ["C", "8f", 0.0857, 0.2437, 0.5001], ["S", "4e", 0, 0.9106, 0.25], ["S", "8f", 0.1639, 0.4196, 0.2503]], "relaxed_in": "r²SCAN", "starting_structure": "a calculated one from the Open Quantum Materials Database"}, "ground_state": {"method": "r²SCAN", "program": "our DFT code", "energy_above_hull_meV_per_atom": 95, "magnetic_order": "none"}, "run_times": {"this_property": ["Our DFT code, r²SCAN single point with Bader charges (24 atoms, 288 k-points): 41 s on 16 vCPUs (Intel Xeon)."]}}